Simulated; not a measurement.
{"formula": "OsI2F6", "space_group": "P-1", "property": "relaxed structure and formation energy", "method": {"name": "r²SCAN+rVV10", "program": "our DFT code", "known_error": "On crystals of molecules or chains in our tests, it missed measured formation enthalpies by 0.07 eV per atom and volumes by 3% on average; but in 131 F-rich crystals, r²SCAN+rVV10, mostly without a U, made every volume smaller than the measured one, by 6% on average. Its competing phases and elements may have used any of our builds. Put on one zero, their energies agreed within 0.13 meV per atom in nine of ten, but about one magnetic run in fifty ended in another state."}, "notes": ["The values with spin–orbit coupling rest on a further run, with no atom moved and the spins started along c. All the others leave it out. In our tests on six compounds, our DFT code and VASP differed by 0.01 eV per atom on average in the coupling's effect on the formation energy.", "The hull is built from a list of measured and predicted phases of these elements, in the same method. Most of those were relaxed by a learned potential and then loosely by DFT, which in a few left the potential's cell as it was.", "In our tests the cohesive energies of 22 transition metals missed by 0.4 eV per atom on average, and a compound carries its elements' errors in proportion.", "The cohesive energy is relative to free atoms, and not to free molecules.", "A label such as I1 counts that element's sites, in the structure's order.", "The formation energy is relative to hcp Os, solid I₂ and F₂ molecules.", "Our list of phases has no other structure of this formula, so none was compared.", "Without a U, the gap in r²SCAN+rVV10 of a compound with moments on an open d shell can be several times too narrow.", "The magnetic orders were compared without spin–orbit coupling, which is strong on Os, and can change which is lowest.", "r²SCAN+rVV10 can choose the wrong magnetic order, or give one to a crystal that really has none."], "values": {"formation_energy_eV_per_atom": -1.569, "energy_above_hull_meV_per_atom": 0, "cohesive_energy_eV_per_atom": 3.44, "band_gap_eV": 0.56, "gap_is_direct": true, "least_direct_gap_eV": 0.56, "density_g_per_cm3": 5.42, "volume_Å3_per_atom": 18.99, "magnetic_order": "antiferromagnetic", "kind_of_order_is_decided_in_this_method": true, "net_moment_μB_per_formula_unit": 0.0, "formation_energy_with_spin_orbit_eV_per_atom": -1.579, "band_gap_with_spin_orbit_eV": 0.61, "dimensions_of_bonding": 0, "is_polar": false, "nearest_neighbours_Å": {"Os–F": 1.87, "I–I": 2.6}, "neighbours": {"Os": "6 F at 1.87 to 1.90 Å [OsF₆ octahedron]", "I1 and I2": "1 I at 2.60 Å", "F1, F2, F3, F4, F5 and F6": "1 Os at 1.87 to 1.90 Å"}, "lowest_mixture_of_other_formulas": [{"formula": "OsI5F6", "space_group": "C2/c", "share_of_atoms": 0.5, "formation_energy_eV_per_atom": -1.183, "structure_is_by_analogy": true}, {"formula": "OsF5", "space_group": "P2_1/c", "share_of_atoms": 0.417, "formation_energy_eV_per_atom": -1.945, "structure_is_from": "the Materials Project"}, {"formula": "IF5", "space_group": "C2/c", "share_of_atoms": 0.083, "formation_energy_eV_per_atom": -1.729, "structure_is_from": "the Materials Project"}], "energy_above_that_mixture_meV_per_atom": -23}, "structure": {"cell": {"a": 5.644, "b": 7.86, "c": 8.142, "alpha": 76.45, "beta": 78.68, "gamma": 80.77}, "sites": [["Os", "2i", 0.0637, 0.2025, 0.1801], ["I", "2i", 0.3875, 0.6135, 0.2655], ["I", "2i", 0.3772, 0.2525, 0.5607], ["F", "2i", 0.0571, 0.6655, 0.0168], ["F", "2i", 0.0764, 0.6231, 0.6915], ["F", "2i", 0.1892, 0.0724, 0.3796], ["F", "2i", 0.2204, 0.9095, 0.7489], ["F", "2i", 0.2185, 0.0271, 0.0612], ["F", "2i", 0.3467, 0.3193, 0.1183]], "relaxed_in": "r²SCAN+rVV10", "before_relaxation": {"source": "a guess, made by putting other elements into another crystal's structure, and relaxing or resizing it with learned potentials", "space_group": "P-1", "cell": {"a": 6.071, "b": 8.231, "c": 8.244, "alpha": 77.7, "beta": 80.27, "gamma": 79.94}, "sites": [["Os", "2i", 0.0534, 0.2208, 0.1758], ["I", "2i", 0.36, 0.6383, 0.2684], ["I", "2i", 0.3991, 0.2417, 0.5575], ["F", "2i", 0.0566, 0.6639, 0.0234], ["F", "2i", 0.0945, 0.6086, 0.7116], ["F", "2i", 0.1671, 0.1088, 0.3775], ["F", "2i", 0.2002, 0.8876, 0.765], ["F", "2i", 0.2087, 0.0507, 0.0671], ["F", "2i", 0.3062, 0.3322, 0.1217]]}}, "notes_on_the_results": {"notes": ["DFT reaches this structure both by itself and after a learned potential has taken the relaxation's first steps. No distortion of lower symmetry was looked for, except any that an order of spins or orbitals brings, so the crystal may be unstable against one.", "The strongest bonds, judged by their lengths, form separate OsF₆ and I₂ groups, and the shortest contact between those is I–F at 2.72 Å.", "The band gap is direct, at the zone-boundary point k = (0.5, 0, 0). Here k is in the reciprocal axes of the conventional cell.", "Spin–orbit coupling changes the gap by at most a third, and on average narrows the direct gaps by under a third of the least one, so the bands are taken not to be inverted by it."]}, "run_times": {"relaxation_and_ground_state": ["The learned potential PET-MAD, first guess at the structure, which DFT may not use (18 atoms): 15 s on 4 vCPUs (AMD EPYC).", "Our DFT code, r²SCAN+rVV10 single point, 31 runs: from 12 s (18 atoms, 45 k-points, light settings) to 72 s (18 atoms, 144 k-points, spin-polarised) on 16 vCPUs, summing to 12 min.", "Our DFT code, r²SCAN+rVV10 relaxation, 6 runs (18 atoms, spin-polarised): from 22 s (36 k-points, 2 steps) to 1.9 min (112 k-points, 17 steps) on 16 vCPUs, summing to 5.8 min.", "Our DFT code, r²SCAN+rVV10 single point with band energies, 3 runs (18 atoms, spin-polarised): from 30 s (45 k-points, bands at 12 k-points) to 2.1 min (144 k-points, bands at 214 k-points) on 16 vCPUs, summing to 3.5 min.", "Our DFT code, r²SCAN+rVV10+SOC single point with band energies, 2 runs (18 atoms, 45 k-points): 48 s (with a search for the band edges over many further k-points) and 85 s (bands at 12 k-points) on 16 vCPUs.", "Together these used 6.4 vCPU-hours."]}}